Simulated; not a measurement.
{"formula": "LaCoF5", "space_group": "C2/c", "property": "Bader charges", "method": {"name": "r²SCAN+U (U = 2.3 eV on Co), with Bader's analysis of the density", "program": "our DFT code", "known_error": "In our tests on over 100 crystals, our DFT code's and VASP's mean charges of an element differed by 0.01 e in the median, and by about 0.3 e at most, in perchlorates, where our DFT code's match a calculation with all the electrons."}, "notes": ["A Bader charge is not an oxidation state: in a salt it's usually smaller, and in an alloy it also counts how the atoms share the space.", "Our own script averages the atoms' charges, and gives any maximum of the density on a bond between two like atoms of a non-metal or metalloid to those atoms.", "The remaining notes are on the crystal's structure and ground state.", "In our tests on five chlorides and bromides, the gap in r²SCAN with a U was up to 1.5 eV too narrow. We have tested no fluoride, whose gap may be several eV too narrow.", "r²SCAN+U can choose the wrong magnetic order, or give one to a crystal that really has none."], "values": {"mean_charges_e": {"La": 2.39, "Co": 1.56, "F": -0.79}, "mean_basin_volumes_Å3": {"La": 18.7, "Co": 9.5, "F": 16.7}}, "structure": {"cell": {"a": 9.355, "b": 6.788, "c": 7.965, "beta": 114.84}, "sites": [["La", "4e", 0, 0.444, 0.25], ["Co", "4a", 0, 0, 0], ["F", "4e", 0, 0.0894, 0.25], ["F", "8f", 0.01, 0.3043, 0.9695], ["F", "8f", 0.2322, 0.0222, 0.6201]], "relaxed_in": "r²SCAN+U (U = 2.3 eV on Co)", "starting_structure": "a calculated one from the Alexandria database"}, "ground_state": {"method": "r²SCAN+U", "program": "our DFT code", "energy_above_hull_meV_per_atom": 106, "magnetic_order": "antiferromagnetic"}, "notes_on_the_results": {"notes": ["The basins leave out 3% of the cell, where the density is under 0.001 electrons per bohr³."]}, "run_times": {"this_property": ["Our DFT code, r²SCAN+U single point with Bader charges (14 atoms, 192 k-points, spin-polarised): 30 s on 16 vCPUs (AMD EPYC)."]}}